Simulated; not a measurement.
{"formula": "LaPN2", "space_group": "C2/c", "property": "electric field gradients and quadrupole couplings", "method": {"name": "r²SCAN", "program": "dft", "known_error": "In our tests on 74 crystals, 83 quadrupole couplings of various elements lay typically 10% from the measured ones, and within 25% four times in five, though small ones can be far off."}, "notes": ["The gradients are for atoms at rest. Vzz is the tensor's principal value of largest size. A coupling is the size of eQVzz/h, for the isotope's tabulated quadrupole moment Q (Stone, IAEA, INDC(NDS)-0833, 2021)."], "caution": "Some of these results are doubtful; see the notes after them.", "values": {"sites": {"La": {"Vzz_1e21_V_per_m2": -5.48, "asymmetry": 0.61, "isotope": "139La", "quadrupole_coupling_size_MHz": 27.3, "highest_NQR_line_MHz": 5.62}, "P": {"Vzz_1e21_V_per_m2": 13.6, "asymmetry": 0.62}, "N": {"Vzz_1e21_V_per_m2": -3.37, "asymmetry": 1.0, "isotope": "14N", "quadrupole_coupling_size_MHz": 1.66, "highest_NQR_line_MHz": 1.66}}}, "structure": {"cell": {"a": 7.014, "b": 6.366, "c": 6.986, "beta": 116.06}, "sites": [["La", "4e", 0, 0.1502, 0.25], ["P", "4e", 0, 0.656, 0.25], ["N", "8f", 0.1208, 0.2094, 0.6435]], "relaxed_in": "r²SCAN", "starting_structure": "a calculated one from the Open Quantum Materials Database"}, "ground_state": {"method": "r²SCAN", "program": "dft", "energy_above_hull_meV_per_atom": 203, "magnetic_order": "none"}, "notes_on_the_results": {"notes": ["By Löwdin's projections, N's p orbital along the axis of Vzz holds 1.54 electrons, and the two across it 1.37 each on average. These counts move charge from anions to cations, so they compare only between sites with like neighbours, and to about 0.03 electron. In our tests an imbalance of under 0.2 electron followed the gradient poorly.", "Where the asymmetry is near 1, Vzz's sign and axis say little.", "The remaining notes are on the crystal's structure and ground state.", "At its size, the gap in r²SCAN is typically 20 to 40% too narrow, by our tests, and can be under half the real one."]}, "run_times": {"this_property": ["r²SCAN single point with electric field gradients (8 atoms, 300 k-points): 12 s on 4 vCPUs (AMD EPYC).", "r²SCAN single point (8 atoms, 300 k-points): 17 s on 4 vCPUs (AMD EPYC).", "Together these used 1.9 vCPU-minutes."]}}